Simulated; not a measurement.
{"formula": "C9H14BrCl3", "space_group": "P-1", "property": "refractive index and optical absorption", "method": {"name": "r²SCAN+rVV10 by independent particles, moved to HSE06's gap, without excitons, local fields, phonons or spin–orbit coupling", "program": "dft", "known_error": "In our tests on three crystals of molecules or rare-gas atoms the refractive index was 6 to 9% too high, partly because their relaxed cells are denser than the measured ones."}, "notes": ["Local fields, which are strong in a molecule or a molecular ion, would lower the index most along its bonds, and can halve the birefringence.", "The onsets rest on HSE06's gap, which is too narrow in such crystals, and leave out excitons, which lower a real edge and so take back much of that error, or reverse it. In our two tests, that gap lay 0.3 and 0.4 eV above the measured edge of absorption.", "The remaining notes are on the crystal's structure and ground state.", "In a crystal of molecules, the gap in r²SCAN+rVV10 was typically 35 to 45% narrower than by G₀W₀ in our tests."], "caution": "Some of these results are doubtful; see the notes after them.", "values": {"refractive_index_at_long_wavelengths": 1.71, "electronic_permittivity": 2.91, "refractive_index_at_589_nm": 1.73, "refractive_index_at_589_nm_by_polarisation": {"along b": 1.68, "along c": 1.72, "perpendicular to the bc plane": 1.78}, "birefringence_at_long_wavelengths": 0.099, "birefringence_at_589_nm": 0.105, "abbe_number": 52, "onset_of_direct_absorption_at_1_per_μm_eV": 5.6, "onset_above_band_gap_eV": 0.06, "onset_of_direct_absorption_at_10_per_μm_eV": 6.66, "direct_absorption_at_589_nm_per_μm": 0, "efficiency_of_an_ideal_solar_cell_0.5_μm_thick_by_direct_absorption_percent": 0.0}, "structure": {"cell": {"a": 7.433, "b": 8.739, "c": 9.116, "alpha": 89.5, "beta": 77.97, "gamma": 71.65}, "sites": [["C", "2i", 0.0498, 0.3605, 0.1671], ["C", "2i", 0.0804, 0.4852, 0.2677], ["C", "2i", 0.1308, 0.1816, 0.1948], ["C", "2i", 0.2934, 0.482, 0.2461], ["C", "2i", 0.3068, 0.6532, 0.2327], ["C", "2i", 0.353, 0.111, 0.1693], ["C", "2i", 0.3564, 0.2434, 0.4225], ["C", "2i", 0.3962, 0.3973, 0.3689], ["C", "2i", 0.4266, 0.0968, 0.3136], ["H", "2i", -0.0089, 0.6044, 0.2435], ["H", "2i", 0.0235, 0.4705, 0.3858], ["H", "2i", 0.0626, 0.1577, 0.3074], ["H", "2i", 0.1069, 0.6108, 0.8223], ["H", "2i", 0.0839, 0.1149, 0.1174], ["H", "2i", 0.1084, 0.3784, 0.0498], ["H", "2i", 0.2005, 0.2661, 0.4644], ["H", "2i", 0.3509, 0.482, 0.4676], ["H", "2i", 0.3744, 0.4224, 0.1362], ["H", "2i", 0.3956, -0.0035, 0.3739], ["H", "2i", 0.4004, -0.0101, 0.1154], ["H", "2i", 0.4216, 0.1818, 0.091], ["H", "2i", 0.4197, 0.2102, 0.5206], ["H", "2i", 0.4472, 0.6289, 0.6695], ["Br", "2i", 0.2823, 0.9811, 0.7415], ["Cl", "2i", 0.1704, 0.7806, 0.3981], ["Cl", "2i", 0.2188, 0.7436, 0.0737], ["Cl", "2i", 0.4461, 0.348, 0.7945]], "relaxed_in": "r²SCAN+rVV10", "starting_structure": "a measured one from the Crystallography Open Database"}, "ground_state": {"method": "r²SCAN+rVV10", "program": "dft", "energy_above_hull_meV_per_atom": 95, "magnetic_order": "none"}, "notes_on_the_results": {"notes": ["Every transition is moved up by 1.13 eV, which makes the least direct gap 5.54 eV, as in HSE06. That is also its band gap, to within 0.02 eV.", "The transition across r²SCAN+rVV10's least direct gap, at Γ, is forbidden or nearly so: its Kane energy 2|p|²/m is under 0.01 eV. The first transition at that point whose mean Kane energy is 1 eV or more lies 2.37 eV higher.", "Some polarisation reaches 1 per μm at 5.57 eV, and at 5.74 eV all of them do, a spread of 0.17 eV. The first polarisation lies at 22° from c and the last at 33° from a, 90° apart.", "Up to 13 eV, the mean ε₂, smoothed by 0.1 eV, has peaks of 0.24 at 5.8 eV, 1.1 at 6.9 eV, 2.3 at 8.0 eV and 4.6 at 11.7 eV.", "Spin–orbit coupling, which is left out, narrows the band gap by 0.08 eV, and may move the onsets by as much."]}, "run_times": {"this_property": ["HSE06 single point with band energies (54 atoms, 12 k-points, bands at 7 k-points): 26 s on 16 vCPUs (AMD EPYC).", "r²SCAN+rVV10 single point with independent-particle optics (54 atoms, 36 k-points, 210 bands, k·p interpolation between the k-points): 47 s on 16 vCPUs (AMD EPYC).", "r²SCAN+rVV10 single point with independent-particle optics (54 atoms, 36 k-points, 1 k-point for the optics, 82 empty bands): 26 s on 16 vCPUs (AMD EPYC).", "Together these used 26 vCPU-minutes."]}}